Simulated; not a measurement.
{"formula": "HfNiPd", "space_group": "Amm2", "property": "relaxed structure and formation energy", "method": {"name": "r²SCAN", "program": "dft", "known_error": "On alloys and other crystals with few anions or none in our tests, it missed measured formation enthalpies by 0.05 eV per atom and volumes by 1.5% on average. Its competing phases and elements may have used any of our builds. Put on one zero, their energies agreed within 0.13 meV per atom in nine of ten, but about one magnetic run in fifty ended in another state."}, "notes": ["A learned potential took the relaxation's first steps, and DFT finished it. No distortion of lower symmetry was looked for, except any that an order of spins or orbitals brings, so the crystal may be unstable against one.", "The values with spin–orbit coupling rest on a further run, with no atom moved. All the others leave it out.", "The hull is built from a list of measured and predicted phases of these elements, in the same method. Most of those were relaxed by a learned potential and then loosely by DFT, which in a few left the potential's cell as it was.", "In our tests the cohesive energies of 22 transition metals missed by 0.4 eV per atom on average, and a compound carries its elements' errors in proportion.", "The states at the Fermi level are averaged over about 0.1 eV.", "A label such as Hf1 counts that element's sites, in the structure's order.", "The formation energy is relative to hcp Hf, ferromagnetic fcc Ni and fcc Pd (ferromagnetic in r²SCAN, unlike the real metal; the moments lower that metal by about 10 meV per Pd atom).", "Our list of phases has no other structure of this formula, so none was compared."], "structure": {"cell": {"a": 4.015, "b": 3.614, "c": 12.686}, "sites": [["Hf", "2a", 0, 0, 0], ["Hf", "2b", 0.5, 0, 0.2024], ["Ni", "2a", 0, 0, 0.3422], ["Ni", "2a", 0, 0, 0.6799], ["Pd", "2b", 0.5, 0, 0.5306], ["Pd", "2b", 0.5, 0, 0.8544]], "relaxed_in": "r²SCAN", "before_relaxation": {"source": "a calculated one from the Alexandria database", "space_group": "Amm2", "cell": {"a": 4.019, "b": 3.669, "c": 12.779}, "sites": [["Hf", "2a", 0, 0, 0], ["Hf", "2b", 0.5, 0, 0.2025], ["Ni", "2a", 0, 0, 0.342], ["Ni", "2a", 0, 0, 0.6802], ["Pd", "2b", 0.5, 0, 0.5311], ["Pd", "2b", 0.5, 0, 0.8544]]}}, "values": {"formation_energy_eV_per_atom": -0.568, "energy_above_hull_meV_per_atom": 101, "cohesive_energy_eV_per_atom": 5.61, "band_gap_eV": 0.0, "states_at_fermi_level_per_eV_per_atom": 0.37, "unenhanced_sommerfeld_coefficient_mJ_per_K2_per_mol_of_atoms": 0.87, "density_g_per_cm3": 12.4, "volume_Å3_per_atom": 15.34, "magnetic_order": "none", "formation_energy_with_spin_orbit_eV_per_atom": -0.573, "band_gap_with_spin_orbit_eV": 0.0, "states_at_fermi_level_with_spin_orbit_per_eV_per_atom": 0.35, "dimensions_of_bonding": 3, "is_polar": true, "nearest_neighbours_Å": {"Hf–Pd": 2.64, "Hf–Ni": 2.68}, "neighbours": {"Hf1": "4 Ni (2 at 2.70 and 2 at 2.91 Å), 6 Pd at 2.73 Å and 2 Hf at 3.26 Å", "Hf2": "4 Pd (2 at 2.64 and 2 at 2.83 Å), 6 Ni (2 at 2.68 and 4 at 2.72 Å) and 2 Hf at 3.26 Å", "Ni1": "4 Hf (2 at 2.68 and 2 at 2.70 Å), 6 Pd (4 at 2.71 and 2 at 3.12 Å) and 2 Ni at 2.74 Å [cuboctahedron]", "Ni2": "6 Hf (4 at 2.72 and 2 at 2.91 Å), 2 Ni at 2.74 Å and 4 Pd (2 at 2.76 and 2 at 2.99 Å) [cuboctahedron]", "Pd1": "6 Hf (4 at 2.73 and 2 at 2.83 Å), 4 Ni (2 at 2.76 and 2 at 3.12 Å) and 2 Pd at 2.88 Å [cuboctahedron]", "Pd2": "4 Hf (2 at 2.64 and 2 at 2.73 Å), 6 Ni (4 at 2.71 and 2 at 2.99 Å) and 2 Pd at 2.88 Å [cuboctahedron]"}, "lowest_mixture_of_other_formulas": [{"formula": "HfPd3", "space_group": "P6_3/mmc", "share_of_atoms": 0.444, "formation_energy_eV_per_atom": -0.881, "structure_is_from": "the Materials Project"}, {"formula": "HfNi", "space_group": "Cmcm", "share_of_atoms": 0.333, "formation_energy_eV_per_atom": -0.5, "structure_is_from": "the Materials Project"}, {"formula": "HfNi3", "space_group": "R-3m", "share_of_atoms": 0.222, "formation_energy_eV_per_atom": -0.498, "structure_is_from": "the Materials Project"}], "energy_above_that_mixture_meV_per_atom": 101}, "notes_on_the_results": {"notes": ["No lower state came from starting with parallel or opposed spins."]}, "run_times": {"relaxation_and_ground_state": ["The learned potential PET-OMat, first guess at the structure, which DFT may not use (6 atoms): 15 s on 4 vCPUs (AMD EPYC).", "r²SCAN single point, 9 runs (6 atoms): from 15 s (100 k-points, spin-polarised) to 54 s (972 k-points) on 4 vCPUs (Intel Xeon), summing to 4.0 min.", "r²SCAN single point, 4 runs (12 atoms, spin-polarised, light settings): from 11 s (240 k-points) to 34 s (270 k-points) on 16 vCPUs, summing to 81 s.", "r²SCAN relaxation (6 atoms, 400 k-points, 5 steps): 42 s on 4 vCPUs (Intel Xeon).", "r²SCAN relaxation (6 atoms, 972 k-points, 5 steps): 25 s on 16 vCPUs (Intel Xeon).", "r²SCAN single point with band energies (6 atoms, 450 k-points, bands at 369 k-points): 17 s on 16 vCPUs (Intel Xeon).", "r²SCAN single point with density of states (6 atoms, 288 k-points, 2,304-point k-mesh for the density of states): 49 s on 4 vCPUs (Intel Xeon).", "r²SCAN+SOC single point with density of states (6 atoms, 288 k-points, 2,304-point k-mesh for the density of states): 60 s on 16 vCPUs (Intel Xeon).", "Together these used 72 vCPU-minutes."]}}